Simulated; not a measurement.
{"property": "core-level binding energies and their shifts (XPS)", "surface": "bare amorphous Al₂O₃", "species": "AcOH (acetic acid), adsorbed whole. 1 of its O is bonded to 1 Al of the surface. It donates 1 hydrogen bond. Within the slab 1 Al–O bond formed.", "structure_from": "r²SCAN+rVV10 in our DFT code relaxed it, after a search with a learned potential. It's the lowest structure found in which the adsorbate stays whole, but the search also met a lower product of a reaction. In that functional it lies at -1.95 eV from the clean slab and the free adsorbate.", "series": ["Core levels after adsorption of AcOH on bare Al₂O₃, changing its form and face", "Core levels after adsorption of AcOH on amorphous Al₂O₃, changing how the surface is ended"], "slab": "The slab was cut from a glass that the learned potential PET-MAD-S 1.6 quenched from the melt, and that r²SCAN+rVV10 relaxed to zero stress. Its lower part is held, and carries three split water molecules. That potential placed the water, and annealed the slab, and r²SCAN+rVV10 then chose among several forms. Here its cell has 36 Al, 59 O, 10 H and 2 C in all, on 1.11 nm², which makes 0.90 of the added species per nm². This is one patch of 1.1 nm² of one glass, whose sites differ from each other and from other patches'.", "definition": "A binding energy is the energy that takes one electron out of that atom's core shell, with the other electrons relaxed and the nuclei held, as in the main line of an X-ray photoelectron spectrum (XPS). It counts from the clean face's vacuum level, with the substrate's own lines held where they are on the clean face, as spectra are aligned in practice. A measured spectrum counts from the sample's Fermi level, and so lies several eV lower, so it's the distances between the lines here, the substrate's included, that compare with one. A shift is this line less the other, so that a positive one is a higher binding energy. Its initial-state part is the change in the depth of the shell's Kohn–Sham level without a hole, and its final-state part is the rest, which is negative where the hole is better screened. Satellites, multiplets and vibrations are left out.", "method": "Plane-wave PAW DFT in VASP 6.6.1, in r²SCAN, HSE06 and PBEsol, all on that one structure, with a cutoff of 450 eV, real-space projectors, Gaussian smearing of 0.05 eV, the Γ point, and the Coulomb kernel cut off across the vacuum. The PAW files are Al_GW, O, H and C. Each energy is the difference of two self-consistent total energies, with and without the hole (ΔSCF). The hole is spherical and has no spin, and the rest of the core is frozen. The runs have no spin. The electron leaves the slab. Our own classical correction turns the thin slab, with a hole in every cell, into a thick solid with one hole. It treats the hole as a charge in a layered dielectric (after Komsa and Pasquarello, Phys. Rev. Lett. 110, 095505, 2013), whose permittivity is the slab's own answer to a field in r²SCAN. With a hole the bands' fillings are held, with few or no empty bands, so VASP's warnings of too few bands and of their order are expected. The energy is minimised until a step gains under 3 meV, or for at most 16 steps (twice, if those still gain over 30), in PBEsol from the ground state's orbitals, and then in each other functional from the last one's. That aims at the state which grows out of the ground state, though where the hole pulls an empty level down, electrons can drift into it. Charges are Bader's, from critic2, and count the hole's own. They're only a rough guide to a shift, since a hole makes its atom's basin swell, and the border between two atoms of one element moves easily. So a species' gain of Bader electrons overstates what the hole draws from the slab, most of all where its atom is bonded to the surface. A bond here is a distance within about 0.4 Å of the sum of two covalent radii.", "scale": "The calculation gives only differences, so each functional is made to match one measured line of each element, which no shift depends on: O 1s at 539.9 eV in H2O gas (as given by Ozaki et al., 2016); C 1s at 290.84 eV in CH4 gas (as given by Wang and Chong, 2025); Al 2p3/2 at 72.7 eV from the Fermi level in aluminium (as given by Preobrajenski et al., 2021), with HSE06 made to match r²SCAN on AlCl3 gas instead. ", "known_errors": "Our lab check was on OH, water and small molecules on oxides, half of them on TiO₂. r²SCAN missed 14 measured shifts between two lines of one element in one sample by 0.30 eV on average, or 11% of their mean size (HSE06 by 0.31 eV and PBEsol by 0.29 eV), and by 1.1 at most, and had the right sign in 14 of the 14 of 0.2 eV or more. It missed 4 distances between lines of unlike elements by 0.34 eV on average, or 0.16% (HSE06 by 0.26 eV and PBEsol by 0.53 eV), and by 0.5 at most. That met our own marks. The scale of Al is set in a metallic crystal, and carries over to other materials less well. On such scales r²SCAN's binding energies of gases were off from measurements by -0.1 to +0.1 eV for Sn, -1.2 to -0.3 eV for Ti, -1.1 to -0.3 eV for Cr, +0.3 to +0.4 eV for Fe and +0.2 to +0.9 eV for Co (at most 0.3%), and no other element was tested. A distance between such a line and another element's has that error too, and shifts between like compounds should be surer. On the molecules by which we chose the PAW files, r²SCAN's shifts differed on average from those of all-electron PySCF, whose whole core relaxes, by 0.03 eV for O (2%; 8 molecules; 0.05 eV in the final-state part alone), 0.05 eV for C (1%; 10 molecules; 0.03 eV in the final-state part alone) and 0.15 eV for Al (6%; 6 molecules; 0.09 eV in the final-state part alone). In tests on a few insulators and semiconductors, a line moved by 0.03 eV on average and 0.16 at most with the holes twice as far apart, at the same coverage (21 holes, in PBEsol); by 0.03 eV on average and 0.10 at most with a thicker slab (9 holes, in PBEsol); by 0.01 eV on average and 0.08 at most with a finer k-mesh (15 holes, in PBEsol); by 0.03 eV on average and 0.13 at most with a cutoff of 600 eV and exact projectors (9 holes, in r²SCAN). Between our thin slabs of one compound, the distance of the substrate's own lines from each other varies by up to about 0.4 eV (0.7 in SrTiO₃). No shift of a surface species from a free molecule was checked against measurements, and such a one also has the error of the face's vacuum level. The lines are for this coverage, and include the field of the species in the other cells. In three PBEsol tests outside metals, a quarter of the coverage moved a line by 0.14 to 0.37 eV, or 14 to 27% of the species' change to the vacuum level. A line also depends on its structure: bonds 0.02 Å shorter moved one molecule's Hf 4f by 0.22 eV.", "substrate": {"about": "Its own lines are of a hole on one atom near the clean slab's middle, which is only 4 Å under its outermost atoms, moved by their initial-state shifts to the mean of that element's atoms there.", "binding_energy_eV": {"Al 2p3/2": {"r²SCAN": 80.01, "HSE06": 79.96, "PBEsol": 79.77}, "O 1s": {"r²SCAN": 536.87, "HSE06": 536.83, "PBEsol": 536.89}}, "standard_deviation_of_those_atoms'_levels_in_r²SCAN_eV": {"Al": 0.31, "O": 0.49}, "electronic_permittivity_in_the_slab's_middle_in_r²SCAN": 2.8, "change_of_the_vacuum_level_from_the_clean_face's_in_r²SCAN_eV": -0.86}, "lines": [{"line": "O 1s", "atom": "O1", "which_is": "O in AcOH, bonded to C, and to Al of the surface", "atoms_like_it_with_itself": 1, "bond_lengths_ang": {"C": [1.26], "surface Al": [1.89]}, "height_over_the_clean_face's_outermost_heavy_atom_ang": 0.2, "binding_energy_eV": {"r²SCAN": 539.41, "HSE06": 539.41, "PBEsol": 539.36}, "shifts": [{"from": "the substrate's own line", "eV": {"r²SCAN": 2.53, "HSE06": 2.58, "PBEsol": 2.47}, "initial-state_part_in_r²SCAN_eV": 2.06, "final-state_part_in_r²SCAN_eV": 0.47}, {"from": "free AcOH's O bonded to C", "eV": {"r²SCAN": 1.22, "HSE06": 1.21, "PBEsol": 1.1}, "initial-state_part_in_r²SCAN_eV": 2.45, "final-state_part_in_r²SCAN_eV": -1.23}], "in_r²SCAN": {"bader_charge_without_and_with_the_hole_e": [-1.34, -0.77], "species'_gain_of_bader_electrons_with_the_hole": 0.13, "correction_for_the_hole's_images_already_included_eV": 2.89}}, {"line": "C 1s", "atom": "C2", "which_is": "C in AcOH, bonded to 2 O and C", "atoms_like_it_with_itself": 1, "bond_lengths_ang": {"O": [1.26, 1.29], "C": [1.48]}, "height_over_the_clean_face's_outermost_heavy_atom_ang": 1.1, "rerun": "So r²SCAN and HSE06 were run again from r²SCAN's own ground state, which stops sooner, with less of that transfer, and those are the values here. Where a transfer is real, the first value may be the better one. PBEsol's correction for the images takes the new dipole too. At first r²SCAN gave 295.38 eV.", "doubt": "Its energy was slow to settle, probably as electrons drifted into a level that the hole pulls down. So every functional's value may include some or all of that transfer, and a measured line may be split, or lie higher. ", "binding_energy_eV": {"r²SCAN": 295.88, "HSE06": 296.19, "PBEsol": 295.59}, "shifts": [{"from": "free AcOH's C bonded to 2 O and C", "eV": {"r²SCAN": 0.62, "HSE06": 0.72, "PBEsol": 0.42}, "initial-state_part_in_r²SCAN_eV": 2.2, "final-state_part_in_r²SCAN_eV": -1.58}], "in_r²SCAN": {"bader_charge_without_and_with_the_hole_e": [1.56, 0.47], "species'_gain_of_bader_electrons_with_the_hole": 0.34, "correction_for_the_hole's_images_already_included_eV": 2.84}}, {"line": "O 1s", "atom": "O3", "which_is": "O in AcOH, bonded to H and C", "atoms_like_it_with_itself": 1, "bond_lengths_ang": {"H": [1.05], "C": [1.29]}, "hydrogen_bonds": ["donated to O, 1.48 Å from the H"], "height_over_the_clean_face's_outermost_heavy_atom_ang": 1.5, "binding_energy_eV": {"r²SCAN": 540.01, "HSE06": 540.05, "PBEsol": 539.93}, "shifts": [{"from": "the substrate's own line", "eV": {"r²SCAN": 3.14, "HSE06": 3.22, "PBEsol": 3.04}, "initial-state_part_in_r²SCAN_eV": 2.55, "final-state_part_in_r²SCAN_eV": 0.59}, {"from": "free AcOH's O bonded to H and C", "eV": {"r²SCAN": -0.12, "HSE06": -0.1, "PBEsol": -0.21}, "initial-state_part_in_r²SCAN_eV": 1.33, "final-state_part_in_r²SCAN_eV": -1.45}], "in_r²SCAN": {"bader_charge_without_and_with_the_hole_e": [-1.23, -0.71], "species'_gain_of_bader_electrons_with_the_hole": 0.16, "correction_for_the_hole's_images_already_included_eV": 2.96}}, {"line": "C 1s", "atom": "C4", "which_is": "C in AcOH, bonded to 3 H and C", "atoms_like_it_with_itself": 1, "bond_lengths_ang": {"H": [1.09, 1.09, 1.1], "C": [1.48]}, "height_over_the_clean_face's_outermost_heavy_atom_ang": 1.8, "binding_energy_eV": {"r²SCAN": 291.95, "HSE06": 292.01, "PBEsol": 291.84}, "shifts": [{"from": "free AcOH's C bonded to 3 H and C", "eV": {"r²SCAN": 0.38, "HSE06": 0.4, "PBEsol": 0.28}, "initial-state_part_in_r²SCAN_eV": 1.25, "final-state_part_in_r²SCAN_eV": -0.87}], "in_r²SCAN": {"bader_charge_without_and_with_the_hole_e": [-0.01, -1.16], "species'_gain_of_bader_electrons_with_the_hole": 0.1, "correction_for_the_hole's_images_already_included_eV": 3.09}}, {"line": "Al 2p3/2", "atom": "Al5", "which_is": "surface Al bonded to 4 O, and to O of the species", "atoms_like_it_with_itself": 1, "bond_lengths_ang": {"O": [1.77, 1.79, 1.84, 1.88], "species O": [1.89]}, "height_over_the_clean_face's_outermost_heavy_atom_ang": -1.1, "binding_energy_eV": {"r²SCAN": 80.39, "HSE06": 80.35, "PBEsol": 80.14}, "shifts": [{"from": "the substrate's own line", "eV": {"r²SCAN": 0.38, "HSE06": 0.38, "PBEsol": 0.37}, "initial-state_part_in_r²SCAN_eV": 0.24, "final-state_part_in_r²SCAN_eV": 0.14}], "in_r²SCAN": {"bader_charge_without_and_with_the_hole_e": [2.49, 2.96], "correction_for_the_hole's_images_already_included_eV": 2.65}}, {"line": "O 1s", "atom": "O6", "which_is": "surface O bonded to 3 Al", "atoms_like_it_with_itself": 1, "bond_lengths_ang": {"Al": [1.71, 1.79, 1.97]}, "height_over_the_clean_face's_outermost_heavy_atom_ang": -1.3, "binding_energy_eV": {"r²SCAN": 537.33, "HSE06": 537.31, "PBEsol": 537.36}, "shifts": [{"from": "the substrate's own line", "eV": {"r²SCAN": 0.46, "HSE06": 0.48, "PBEsol": 0.47}, "initial-state_part_in_r²SCAN_eV": 0.31, "final-state_part_in_r²SCAN_eV": 0.15}], "in_r²SCAN": {"bader_charge_without_and_with_the_hole_e": [-1.64, -0.92], "correction_for_the_hole's_images_already_included_eV": 2.6}}, {"line": "Al 2p3/2", "atom": "Al7", "which_is": "surface Al bonded to 5 O", "atoms_like_it_with_itself": 1, "bond_lengths_ang": {"O": [1.79, 1.81, 1.81, 1.87, 1.97]}, "height_over_the_clean_face's_outermost_heavy_atom_ang": -2.4, "binding_energy_eV": {"r²SCAN": 80.19, "HSE06": 80.14, "PBEsol": 79.95}, "shifts": [{"from": "the substrate's own line", "eV": {"r²SCAN": 0.18, "HSE06": 0.18, "PBEsol": 0.18}, "initial-state_part_in_r²SCAN_eV": 0.04, "final-state_part_in_r²SCAN_eV": 0.14}], "in_r²SCAN": {"bader_charge_without_and_with_the_hole_e": [2.51, 2.97], "correction_for_the_hole's_images_already_included_eV": 2.52}}], "agreement_of_the_functionals": {"shifts_whose_sign_they_agree_on": 8, "shifts_whose_sign_they_disagree_on": 0, "other_shifts_within_0.1_eV_of_zero_in_one_or_more": 1, "their_mean_span": "0.11 eV, or 11% of the shifts' mean size"}, "clean_face's_top_atoms'_binding_energies_in_r²SCAN_eV": ["O bonded to 3 Al, 0.7 Å deep: 536.45", "O bonded to 3 Al, 1.3 Å deep: 537.56", "Al bonded to 4 O, 1.8 Å deep: 80.06", "O bonded to 2 Al, 1.2 Å deep: 535.84", "O bonded to 2 Al, 0.9 Å deep: 536.95", "Al bonded to 5 O, 0.9 Å deep: 79.80", "Al bonded to 5 O, 2.2 Å deep: 80.39", "Al bonded to 3 O, 0.5 Å deep: 79.98"], "structure": {"about": "In Å, with z along the outward normal. The atoms with lines are numbered, and the rest of the species and the slab's nearest atoms follow.", "cell_ang": [[10.363, 0.0, 0.0], [-0.074, 10.699, 0.0], [0.0, 0.0, 23.0]], "atoms": ["O1 0.00 0.00 0.00", "C2 -0.42 0.67 0.98", "O3 0.18 1.73 1.39", "C4 -1.65 0.26 1.68", "Al5 1.29 0.48 -1.29", "O6 1.77 -1.23 -1.49", "Al7 3.37 -0.83 -2.57", "H -1.72 0.71 2.67", "H -1.72 -0.83 1.73", "H -2.49 0.61 1.07", "H 0.85 2.00 0.62", "O 1.31 2.17 -0.78", "Al 0.57 -2.20 -2.23", "O 2.93 0.83 -2.04", "O 2.39 -0.73 -4.09", "O 3.82 -2.58 -2.72", "O 5.20 -0.65 -2.92", "O 0.15 0.63 -2.78", "Al 0.32 3.67 -1.15", "Al 2.50 2.51 -2.39", "Al 5.52 -2.42 -3.56", "O 1.22 -3.82 -2.53", "O 1.37 4.73 -0.18", "O -2.47 -0.30 -1.69", "O -1.31 2.55 -1.32", "Al 3.19 -1.52 -5.52", "Al -1.52 1.13 -2.37", "O -0.13 -1.75 -3.83", "Al 0.71 -0.26 -4.25", "Al 2.77 -3.81 -3.36", "O -0.96 -2.86 -1.65", "Al 6.39 0.50 -2.40", "O 5.91 1.76 -1.35", "O 4.97 -2.17 -5.30", "O 2.65 -3.20 -5.00"]}, "run_times": ["the ground state of a slab in VASP, in PBEsol and then r²SCAN and then HSE06, with its answer to a field (107 atoms): 827 s on 16 vCPUs (AMD EPYC).", "a core hole of a slab in VASP, in PBEsol and then r²SCAN and then HSE06, 7 runs (107 atoms): 291 to 513 s each on 16 vCPUs (AMD EPYC, Intel Xeon).", "a core hole of a slab in VASP, in r²SCAN and then HSE06 (107 atoms): 703 s on 16 vCPUs (AMD EPYC)."]}